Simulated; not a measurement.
{"property": "binding of a point defect to a dislocation", "host": "Ge", "host_structure": "diamond-cubic", "dislocation": "Lomer edge dislocation", "burgers_vector": "1/2⟨110⟩, 4.02 Å long", "line": "⟨110⟩", "glide_plane": "{001}", "form": "5/7 ring (rings as seen along the line)", "defect": "interstitial Na", "series": ["Interstitials at the Lomer edge dislocation in Ge, by defect", "Interstitial Na at the dislocations of Ge, by dislocation", "Interstitial Na at the Lomer edge dislocation in diamond-cubic elements, by host"], "definition": "The defect's energy in the perfect crystal less that at its best place found at the core, each over the same cell without it, so that a positive value means attraction. The defect is defined by the atoms added and removed, and may take any shape. The main value has the Fermi level 12% of the way up each method's own gap, which is about as near to the middle as the clean cores stay neutral in HSE06, and on each side the charge that HSE06 makes stable there, among those found. The cores' own bands keep their filling.", "cell": "A periodic cell of 560 atoms, 16.1 Å long along the line, has two straight dislocations of opposite sign. Each lies 20 Å from the nearest other, and the cell was strained to cancel its mean stress, except along the line. One dislocation takes the defect.", "method": "Plane-wave PAW DFT in our DFT code, at 0 K, with no vibrations or spin–orbit coupling. Every run has a cutoff of 330 eV (the middle of its fade, and below the program's default for many elements), with our DFT code's larger frozen core for Ge, and Gaussian smearing of 0.01 eV. r²SCAN relaxed the structures, at its own lattice. The values in HSE06 and a dielectric-dependent r²SCAN hybrid (5.6% exact exchange, which is 1/ε∞ in r²SCAN) are single points on those. Each supercell's energy follows our DFT code's search for lower electronic states, magnetic ones included. The reference is a perfect supercell of 576 atoms with the same length along the line. Forces are under 0.02 eV/Å, at the k-point (¼, ¼, ¼). Charged cells have Kumagai and Oba's correction, with r²SCAN's static permittivity (a mean of 17.7), and the two cells are aligned by the potential at the atoms farthest from the cores. A charge counts only where our own test finds its carriers bound to the defect, and not spread through the cell or along a core. A carrier that only a hybrid's own relaxation would trap is missed.", "search": "At the core the learned potential PET-MAD made 96 relaxations, from unlike hollows and other places and from random leaps. At each charge of the main search another learned potential relaxed 76 starts. In 56 more in all, the interstitial had changed places with a near atom. DFT relaxed 8 structures: the lowest of those, and at other charges its own lowest. The perfect crystal was searched likewise, with 2 in DFT.", "known_errors": "This kind of calculation missed its small check against measurements. In Si, r²SCAN binds neutral O 44% and neutral B 90% more strongly than measured, and neutral Au 53% more weakly, though measurements average over sites. A weaker check of sites, mostly against images of nitride alloys, passed with 9 of 10: in eight cases in GaN, AlN and diamond (four from one experiment) r²SCAN puts the solute on the observed side of the core, as its size alone would, and in GaN it picks the dislocation that gathers more Al, but not the one that gathers more Mg. Binding energies in other hosts, and the charge levels, are unchecked. In 15 repeats, a cell with 1.8 times the atoms changed r²SCAN's binding by 0.025 eV (3%) on average, and by up to 0.08 eV (20%) for a charged dopant in GaAs. In 5, a longer line changed it by 0.016 eV (1%) on average. In 29 random cases, two searches from different seeds, one twice as wide and neither with exchanges of atoms, gave main values within 0.05 eV in 25. For a vacancy and an interstitial in SiC they differed by 0.6 and 0.7 eV (19 and 66%). In 6 cases the energy at some charge differed by over 0.1 eV, so the other charges and the levels are less sure. On 67 bindings in 14 semiconductors, r²SCAN in VASP differed by 0.024 eV (2%) on average, and at most by 0.18 eV (43%), for Cu in InP. That leaves out five in which VASP ended in another spin state, and those in which it gave no value. In 58 tests of r²SCAN, PBEsol and RPBE on small cells, these settings gave forces within 0.5% of those at 600 eV with the default cores.", "doubts": ["Some of these results are doubtful; see the notes after them."], "charge": {"at_the_core": 1, "in_the_perfect_crystal": 1}, "binding_energy_eV": {"r²SCAN": 1.31, "HSE06": 1.3, "dielectric-dependent r²SCAN hybrid": 1.31}, "agreement": "All find attraction. They span 0.01 eV, or 1% of their mean size.", "by_charge": {"+3": {"r²SCAN at the core": "leaves holes in a band", "r²SCAN in the perfect crystal": "not calculated"}, "+1": {"r²SCAN at the core": "13 Ge at 2.95–3.49 Å, 0.0 μB", "r²SCAN in the perfect crystal": "10 Ge at 2.61–2.90 Å, 0.0 μB", "binding_eV": {"r²SCAN": 1.31, "HSE06": 1.3}}, "0": {"r²SCAN at the core": "leaves electrons in a band", "r²SCAN in the perfect crystal": "leaves electrons in a band"}, "−1": {"r²SCAN at the core": "leaves electrons in a band", "r²SCAN in the perfect crystal": "not calculated"}}, "charge_levels": {"about": "Transitions between the charges that count, in eV above the perfect crystal's valence edge, so with no shallow, hydrogen-like ones. HSE06 has only the charges that r²SCAN makes stable in or near its gap, at the core or in the crystal. The core's are given only within the window in which the clean core stays neutral, as judged by the clean array's bands and by opening a bond to trap two carriers.", "HSE06": {"crystal's_gap": 0.77, "in_the_perfect_crystal": "none found", "window": [0.05, 0.14], "at_the_core": "none found", "binding_eV_with_the_Fermi_level_at_the_window's_ends": [1.3, 1.3]}}, "by_place": {"about": "r²SCAN's binding at each unlike place that it relaxed, with the charge +1 there and in the perfect crystal. ", "columns": ["x from the core's middle (Å)", "y", "the clean site's volume (% over the crystal's)", "nearest atoms", "binding (eV)"], "rows": [[0.0, 0.0, 9.0, "13 Ge at 2.95–3.49 Å", 1.31], [0.0, -1.0, 10.2, "11 Ge at 2.88–3.51 Å", 1.26], [-2.1, -4.4, 11.5, "10 Ge at 2.70–3.14 Å", 0.48], [-4.6, -0.3, 5.3, "10 Ge at 2.64–3.10 Å", 0.3]]}, "structures_in_r²SCAN": {"about": "Of the main states. Atoms are given in Å from the guest, with z along the line, and at the core y normal to {001}. The crystal's nearest neighbours are 2.46 Å apart. An interstitial's clean site is the six nearest atoms of the clean cell. A Löwdin charge depends on its basis, and suits only a comparison of the two places.", "clean_core": {"period_ang": 4.02, "in_8.03_ang_of_line": {"rings_of_3_4_5_or_7_atoms": {"5": 4, "7": 4}, "atoms_without_their_four_usual_neighbours": {}}, "shortest_and_longest_bonds_ang": {"Ge–Ge": [2.37, 2.69]}, "least_and_greatest_bond_angle_deg": [97, 129]}, "at_the_core": {"ang_from_the_core's_middle": 0.0, "side": "level with its middle", "clean_site's_Voronoi_volume_percent_over_the_crystal's": 9.0, "electron's_potential_energy_at_the_clean_site_over_the_far_atoms'_eV": -0.01, "nearest_atoms": "13 Ge at 2.95–3.49 Å", "host_atoms_that_moved_over_0.3_bonds": 0, "Lowdin_charge_e": 0.76, "moment_added_to_the_cell_muB": 0.0, "charge_correction_eV": 0.04, "atoms": ["Na 0.00 0.00 0.00", "Ge 2.45 -1.64 0.00", "Ge -2.46 -1.63 0.01", "Ge 1.27 1.73 -2.04", "Ge -1.28 1.73 -2.04", "Ge 1.27 1.73 2.05", "Ge 0.00 -2.97 0.00", "Ge -1.28 1.73 2.05", "Ge 2.80 -0.17 2.01", "Ge 2.80 -0.17 -2.02", "Ge -2.80 -0.17 -2.01", "Ge -2.80 -0.17 2.02", "Ge 1.78 3.00 0.00", "Ge -1.78 3.00 0.00"]}, "in_the_perfect_crystal": {"nearest_atoms": "10 Ge at 2.61–2.90 Å", "host_atoms_that_moved_over_0.3_bonds": 0, "Lowdin_charge_e": 0.76, "moment_added_to_the_cell_muB": 0.0, "charge_correction_eV": 0.05, "atoms": ["Na 0.00 0.00 0.00", "Ge 1.23 -0.87 2.13", "Ge 1.23 -0.87 -2.13", "Ge -2.46 -0.87 0.00", "Ge 0.00 2.61 0.00", "Ge -2.36 1.67 0.00", "Ge 1.18 1.67 2.05", "Ge 1.18 1.67 -2.05", "Ge -1.18 -1.67 -2.05", "Ge -1.18 -1.67 2.05", "Ge 2.37 -1.67 0.00"]}}, "notes_on_the_results": {"doubts": ["In r²SCAN the clean cell would itself take up charge at that Fermi level, so the neutral line isn't the true reference there.", "Our DFT code warned of gap_may_close in HSE06 and the dielectric-dependent r²SCAN hybrid.", "So whatever happens over about 5 Å from a core may owe more to the cell than to a lone dislocation."]}, "run_times": ["r²SCAN relaxation of the host alone in the dipole's cell, with a search for lower electronic states, in our DFT code (560 atoms): 370 s on 32 vCPUs (AMD EPYC).", "a search of a defect's sites and shapes, with the learned potential PET-MAD, 2 runs (560 to 576 atoms): 169 to 531 s each on 16 vCPUs (AMD EPYC, Intel Xeon).", "r²SCAN relaxation of the defect in the dipole's cell, with a search for lower electronic states, in our DFT code, 8 runs (561 atoms): 27 to 58 s each on one H100.", "relaxations with a learned potential, and not DFT, 10 runs (561 to 577 atoms): 6 to 21 s each on one shared H100.", "HSE06 single point of the defect in the dipole's cell, with a search for lower electronic states, in our DFT code (561 atoms): 48 s on one H100.", "HSE06 single point of the host alone in the dipole's cell, with a search for lower electronic states, in our DFT code (560 atoms): 45 s on one H200.", "r²SCAN relaxation of carriers that the clean core traps, in the dipole's cell, with a search for lower electronic states, in our DFT code, 2 runs (560 atoms): 383 to 656 s each on 32 vCPUs (AMD EPYC).", "dielectric-dependent r²SCAN hybrid single point of the defect in the dipole's cell, with a search for lower electronic states, in our DFT code (561 atoms): 61 s on one H100.", "dielectric-dependent r²SCAN hybrid single point of the host alone in the dipole's cell, with a search for lower electronic states, in our DFT code (560 atoms): 55 s on one H200.", "r²SCAN relaxation of the host alone in the perfect supercell, with a search for lower electronic states, in our DFT code (576 atoms): 359 s on 32 vCPUs (AMD EPYC).", "r²SCAN relaxation of the defect in the perfect supercell, with a search for lower electronic states, in our DFT code, 2 runs (577 atoms): 27 to 53 s each on one H100.", "HSE06 single point of the defect in the perfect supercell, with a search for lower electronic states, in our DFT code (577 atoms): 50 s on one H100.", "HSE06 single point of the host alone in the perfect supercell, with a search for lower electronic states, in our DFT code (576 atoms): 46 s on one H200.", "dielectric-dependent r²SCAN hybrid single point of the defect in the perfect supercell, with a search for lower electronic states, in our DFT code (577 atoms): 63 s on one H100.", "dielectric-dependent r²SCAN hybrid single point of the host alone in the perfect supercell, with a search for lower electronic states, in our DFT code (576 atoms): 62 s on one H200."]}